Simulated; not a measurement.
{"formula": "TbPaMoO6", "space_group": "P4_2nm", "property": "band gap", "method": {"name": "HSE06, without phonons or spin–orbit coupling", "program": "our DFT code", "known_error": "In our one test on a magnet of a 4d or 5d metal HSE06's gap was about 2 eV wider than the measured one, and in 44 magnetic insulators of 3d metals it missed by 0.7 eV on average."}, "notes": ["The least direct gap is taken within one spin.", "Real 4f levels can lie within the gap, and absorb light below it.", "Spin–orbit coupling, which is left out, may change this gap.", "The remaining notes are on the crystal's structure and ground state.", "Few compounds of Pa have been made, so a missing competing phase is likelier than usual.", "Tb is calculated as trivalent, with its 4f electrons held in the core, so their moment and levels are left out. Its PAW file is pslibrary's, regenerated with an added f projector that was set by agreement with VASP.", "The ground state's values with spin–orbit coupling are our DFT code's without it, plus the changes that VASP finds in r²SCAN, since our DFT code can't add it with our PAW files that hold 4f electrons in the core.", "r²SCAN can choose the wrong magnetic order, or give one to a crystal that really has none."], "caution": "Some of these results are doubtful; see the notes after them.", "values": {"band_gap_eV": 1.76, "gap_type": "indirect", "valence_top_at": "A", "conduction_bottom_at": "R", "least_direct_gap_eV": 1.83, "least_direct_gap_at": "R", "band_gap_with_spin_orbit_eV": null}, "structure": {"cell": {"a": 4.969, "c": 10.195}, "sites": [["Tb", "2a", 0, 0, 0], ["Pa", "2a", 0, 0, 0.335], ["Mo", "2a", 0, 0, 0.6677], ["O", "4c", 0.1816, 0.1816, 0.5109], ["O", "4c", 0.1928, 0.1928, 0.8226], ["O", "4c", 0.2115, 0.2115, 0.1752]], "relaxed_in": "r²SCAN", "starting_structure": "a calculated one from the Alexandria database"}, "ground_state": {"method": "r²SCAN", "program": "our DFT code", "energy_above_hull_meV_per_atom": 204, "band_gap_eV": 0.46, "band_gap_with_spin_orbit_eV": 0.45, "magnetic_order_without_4f_moments": "ferromagnetic", "kind_of_order_is_decided_in_this_method": false}, "notes_on_the_results": {"notes": ["Both edges belong to the majority spin.", "HSE06 can hold up moments and open a false gap in a compound of a 4d or 5d metal that is really a metal, as many ruthenates and molybdates are.", "HSE06 with spin–orbit coupling isn't set up here for magnets. The change that the coupling makes in VASP's r²SCAN would leave a gap of 1.75 eV, but what it does to this partly filled shell there needn't hold in HSE06.", "The remaining notes are on the crystal's structure and ground state.", "Tb's filled 4f level can really lie above the anions' bands, and narrow the gap greatly. Tb₂O₃'s measured optical gap is 3.8 eV (quoted by Gillen et al., arXiv:1208.0503), while in our test HSE06 gave 5.1 with Tb's 4f shell frozen.", "The magnetic order is undecided, since an order that lay near or below parallel spins in rougher runs has no final run on this structure.", "A distortion to a lower symmetry strains the crystal by up to 0.6% and shifts atoms by up to 0.05 Å, which is averaged out in the structure that is given.", "The ground state's band edges weren't searched for again with spin–orbit coupling, so its gap with that may be too wide."]}, "run_times": {"this_property": ["Our DFT code, HSE06 single point with band energies (18 atoms, 36 k-points, bands at 11 k-points, spin-polarised): 13 min on 16 vCPUs (AMD EPYC)."]}}